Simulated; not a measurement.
{"formula": "Ca2SmTaO6", "space_group": "Pc", "property": "relaxed structure and formation energy", "method": {"name": "r²SCAN", "program": "our DFT code", "known_error": "On compounds of trivalent lanthanides with 4f in the core in our tests, it missed measured volumes by 1.5% and five formation enthalpies by 0.1 eV per atom on average. Its competing phases and elements may have used any of our builds. Put on one zero, their energies agreed within 0.13 meV per atom in nine of ten, but about one magnetic run in fifty ended in another state."}, "notes": ["A learned potential took the relaxation's first steps, and DFT finished it. No distortion of lower symmetry was looked for, except any that an order of spins or orbitals brings, so the crystal may be unstable against one.", "The values with spin–orbit coupling rest on a further run, with no atom moved. All the others leave it out. In our tests on six compounds, our DFT code and VASP differed by 0.01 eV per atom on average in the coupling's effect on the formation energy.", "The hull is built from a list of measured and predicted phases of these elements, in the same method. Most of those were relaxed by a learned potential and then loosely by DFT, which in a few left the potential's cell as it was.", "A label such as Ca1 counts that element's sites, in the structure's order.", "The formation energy is relative to fcc Ca, rhombohedral Sm, bcc Ta and O₂ molecules.", "Our list of phases has no other structure of this formula, so none was compared.", "Sm is calculated as trivalent, with its 4f electrons held in the core, so their moment and levels are left out. Its PAW file is pslibrary's, regenerated with an added f projector that was set by agreement with VASP.", "Holding 4f in the core leaves false steps in formation energy from one lanthanide to the next. In our tests against measurement, and relative to La₂O₃, the sesquioxides in plain r²SCAN are bound too weakly by 0.4 eV for each Pr, 0.25 for Nd and 0.1 for Sm, and too strongly by up to 0.1 for Tb to Er and 0.2 for Tm. Gd's and Lu's, with 4f in the valence, are 0.15 and 0.2 too weak on that scale. The steps are smaller in alloys. The energy above the hull mostly cancels these steps. A frozen 4f shell overstates the lanthanides' contraction. In our r²SCAN tests against measured cells, insulators' volumes were typically 2% too large with Pr or Nd and 1 to 2% too small with Dy to Tm, against 0.5% too large with Y, La or Lu. Sm's empty 4f level may really lie below the conduction band, and narrow the gap.", "The gap in r²SCAN is usually too narrow, unless a real 4f level lies inside it.", "Its values with spin–orbit coupling are our DFT code's without it, plus the changes that VASP finds in r²SCAN, since our DFT code can't add it with our PAW files that hold 4f electrons in the core."], "values": {"formation_energy_eV_per_atom": -3.444, "energy_above_hull_meV_per_atom": 0, "band_gap_eV": 4.92, "gap_is_direct": false, "least_direct_gap_eV": 5.02, "density_g_per_cm3": 6.36, "volume_Å3_per_atom": 13.25, "magnetic_order_without_4f_moments": "none", "formation_energy_with_spin_orbit_eV_per_atom": -3.433, "band_gap_with_spin_orbit_eV": 4.83, "least_direct_gap_with_spin_orbit_eV": 4.91, "dimensions_of_bonding": 3, "is_polar": true, "nearest_neighbours_Å": {"Ta–O": 1.98, "Ca–O": 2.25, "Sm–O": 2.29}, "neighbours": {"Ca1": "8 O at 2.31 to 2.99 Å [1 more O at 3.43 Å]", "Ca2": "6 O at 2.25 to 2.34 Å [CaO₆ octahedron, angles 83 to 96°]", "Sm": "8 O at 2.29 to 3.05 Å [1 more O at 3.48 Å]", "Ta": "6 O at 1.98 to 2.02 Å [TaO₆ octahedron, angles 86 to 92°]", "O1 and O3": "1 Ta at 1.98 to 2.00 Å, 3 Ca (1 at 2.25 to 2.31 and 2 at 2.67 to 2.99 Å) and 1 Sm at 2.31 to 2.32 Å", "O2": "1 Ta at 1.98 Å, 2 Ca at 2.29 and 2.36 Å and 2 Sm at 2.67 and 2.80 Å", "O4 and O5": "1 Ta at 1.99 to 2.01 Å, 2 Ca at 2.31 to 2.42 Å and 1 Sm at 2.29 to 2.36 Å", "O6": "1 Ta at 2.02 Å, 2 Ca at 2.32 and 2.36 Å and 2 Sm at 2.51 and 3.05 Å"}, "shortest_distances_of_other_pairs_Å": {"Ca–Sm": 3.26, "Ca–Ca": 3.26, "Sm–Ta": 3.31, "Ca–Ta": 3.32}, "lowest_mixture_of_other_formulas": [{"formula": "Ca4Ta2O9", "space_group": "P2_1/c", "share_of_atoms": 0.5, "formation_energy_eV_per_atom": -3.342, "structure_is_from": "the Materials Project"}, {"formula": "Sm3TaO7", "space_group": "C222_1", "share_of_atoms": 0.367, "formation_energy_eV_per_atom": -3.652, "structure_is_from": "the Materials Project"}, {"formula": "CaO", "space_group": "Fm-3m", "share_of_atoms": 0.133, "formation_energy_eV_per_atom": -3.219, "structure_is_from": "the Materials Project"}], "energy_above_that_mixture_meV_per_atom": -5}, "structure": {"cell": {"a": 5.575, "b": 5.876, "c": 9.788, "beta": 124.28}, "sites": [["Ca", "2a", 0, 0.1966, 0], ["Ca", "2a", 0.2292, 0.2441, 0.7454], ["Sm", "2a", 0.4547, 0.3142, 0.489], ["Ta", "2a", 0.7295, 0.2459, 0.2446], ["O", "2a", 0.0823, 0.0765, 0.303], ["O", "2a", 0.3913, 0.4306, 0.1926], ["O", "2a", 0.4943, 0.0396, 0.6714], ["O", "2a", 0.6199, 0.3079, 0.0164], ["O", "2a", 0.8297, 0.1904, 0.4739], ["O", "2a", 0.9831, 0.4743, 0.8207]], "relaxed_in": "r²SCAN", "before_relaxation": {"source": "a guess, made by putting other elements into another crystal's structure, and relaxing or resizing it with learned potentials", "space_group": "Pc", "cell": {"a": 5.571, "b": 5.861, "c": 9.808, "beta": 124.34}, "sites": [["Ca", "2a", 0, 0.1999, 0], ["Ca", "2a", 0.2315, 0.2436, 0.7458], ["Sm", "2a", 0.4566, 0.3128, 0.489], ["Ta", "2a", 0.732, 0.246, 0.2455], ["O", "2a", 0.0855, 0.0765, 0.3042], ["O", "2a", 0.3942, 0.4318, 0.1926], ["O", "2a", 0.4978, 0.0412, 0.6718], ["O", "2a", 0.6227, 0.3098, 0.0176], ["O", "2a", 0.8297, 0.1893, 0.4739], ["O", "2a", 0.9887, 0.4754, 0.8229]]}}, "notes_on_the_results": {"notes": ["Through its 8 O, Ca1 shares faces with 1 Ca and 1 Ta, edges with 2 Ca, 4 Sm and 2 Ta, and corners with 5 Ca, 2 Sm and 1 Ta. Through its 6 O, Ca2 shares faces with 1 Ca and 1 Sm, edges with 2 Ca and 2 Sm, and corners with 1 Ca (Ca–O–Ca 111°), 1 Sm and 6 Ta. Through its 8 O, Sm shares faces with 1 Ca and 1 Ta, edges with 6 Ca and 2 Ta, and corners with 3 Ca, 4 Sm and 1 Ta. Through its 6 O, Ta shares faces with 1 Ca and 1 Sm, edges with 2 Ca and 2 Sm, and corners with 7 Ca and 1 Sm.", "The relaxed crystal is itself among the listed phases, one built by analogy with a form of Ca₂NdTaO₆.", "No moments survive from a start with parallel spins.", "The band gap is indirect, from a point near k = (0.1, 0.42, 0.19) to a point near k = (0.5, 0.5, −0.38). The least direct gap lies at the zone-boundary point k = (0.5, 0, 0). Here k is in the reciprocal axes of the conventional cell.", "In VASP's r²SCAN, the gap with spin–orbit coupling is 4.83 eV, against 4.92 eV without it."]}, "run_times": {"relaxation_and_ground_state": ["The learned potential PET-OMat, first guess at the structure, which DFT may not use (20 atoms): 9 s on 4 vCPUs (Intel Xeon).", "Our DFT code, r²SCAN single point (20 atoms, 36 k-points, spin-polarised): 54 s on 4 vCPUs (Intel Xeon).", "Our DFT code, r²SCAN single point (20 atoms, 150 k-points): 8 s on 16 vCPUs (AMD EPYC).", "Our DFT code, r²SCAN relaxation (20 atoms, 36 k-points, 5 steps): 5 s on 16 vCPUs (AMD EPYC).", "Our DFT code, r²SCAN single point with band energies, 2 runs (20 atoms, 36 k-points): 22 s (bands at 98 k-points) and 23 s (bands at 65 k-points) on 16 vCPUs (Intel Xeon).", "Our DFT code, r²SCAN single point with band energies (20 atoms, 36 k-points, bands at 25 k-points): 45 s on 4 vCPUs (Intel Xeon)."]}}